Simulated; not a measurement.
{"film": "amorphous In–Zn oxide (In:Zn = 1:2)", "defect": "one added H", "method": "Plane-wave PAW DFT in VASP 6.6.1, with the potentials In_d, Ga_d_GW, Zn, O and H, at 450 eV, in a periodic amorphous cell of about 72 metal atoms, made self-consistent at the one k-point (¼, ¼, ¼). Each run begins with a rough one in PBEsol, which in a charged cell gives a BRMIX warning, as it starts from neutral atoms. Every run is a single point at a structure that r²SCAN relaxed in our DFT code, in a cell that a learned potential had quenched. A defect's structure is a minimum from a search about one site. It needn't be the lowest there, nor its charge the stable one. The cell has one defect for about 100 O, and a uniform background cancels any charge. Its O are matched to the perfect film's by the least movement, which also names any vacant site, and a distance from the defect is from the nearest of that site and its H. r²SCAN and LAK are meta-GGAs, and HSE06 is a screened hybrid. A shift is a core electron's binding energy, as XPS sees it, less its element's mean in the perfect cell. An initial-state shift has no hole, and is that of the depth of r²SCAN's 1s level, for the metals too. A shift with the hole comes from the cost in total energy of taking an electron from one atom's O 1s, In 3d, Ga 2p or Zn 2p shell and out of the cell, while the valence electrons relax, without spin, and the atoms and the other core electrons are held. That cost less the 1s level's depth is set against its mean over eight O, or two atoms of that metal, drawn at random from the perfect cell, and the difference is added to the initial-state shift. A defect's cell is aligned with the perfect one on the levels of the half of the atoms that lie furthest from the defect. The atoms described are any hydroxyl's O, the nearest metal to any H on metal and, where electrons are trapped, the nearby metal or pair of metals whose spheres gain most s electrons in r²SCAN. Beside an H, those must also match the metals that hold the electrons in our DFT code. If that leaves no O or no metal, the most changed one is added, which is that within 4 Å whose 1s level the defect moves most, up or down. In, Ga and Zn count as bonded to O within 2.65, 2.35 and 2.5 Å, and to H within 2.45, 2.2 and 2.25, and H to O within 1.3.", "film's_making": "The film is modelled by 7 cubic, periodic and stoichiometric cells of 156 atoms, with no surface and no hydrogen of their own. A learned potential cooled each from a melt, at 10 K/ps from 1,900 to 700 K, at no pressure. 1 more of this film's cells was dropped for beginning to crystallise. r²SCAN relaxed the cells to zero pressure, though a cube keeps a shear stress of about 1 GPa, and aged them: it put a vacancy (neutral, and +2) or a proton at each O, or a hydride beside each metal atom, relaxed, undid that and relaxed again, and kept any form that was over 0.04 eV lower with no O–O or metal–metal bond. A wider search can still find lower ones. A sputtered or ALD film isn't made so, and its structure may differ.", "known_errors": "An initial-state shift can have the wrong sign beside a defect: in our first 450 or so defects, r²SCAN's hole added 0.4 to 1.0 eV at a hydroxyl, and took 0.3 to 1.0 eV from a metal with trapped electrons, 0.2 ± 0.1 from a hydride's metal and 0.1 ± 0.2 from an O beside a vacancy. Beside a charged defect that was alone, with no free carriers, the shifts would be roughly 0.2 eV higher for each positive charge and lower for each negative one, which can be 100% of them, and that isn't added. The few drawn atoms leave the zero of the shifts with a hole unsure by about 0.04 eV, or 8% of a shift of 0.5 eV. In five defects' cells, a cutoff of 600 eV or four k-points moved r²SCAN's shifts by at most 0.01 eV, or 2% of their mean size. Between gases, such shifts were within about 5% of those of PySCF with all electrons, though each metal had only two or three gases. No larger cell was tried, and no second code has repeated a film.", "lab_check": "Against hydroxyls' measured O 1s shifts in eight crystalline hydroxides and oxyhydroxides, r²SCAN's were 14% (0.16 eV) off on average, mostly too small, which passes our bar of 25%. LAK's and HSE06's were 12% off. In amorphous InGaZnO₄, ZnGa₂O₄ and ZnAl₂O₄, seven separations of O 1s from a metal's line, less the same in that metal's own oxide, were 92% (0.23 eV) off in r²SCAN, which misses that bar, though the sources themselves scatter by 0.1 to 0.3 eV. The shifts of metal–metal bonds in GaSe and InSe had the right sign and were 33% too small, but are too few for a test. No shift at a vacancy or a hydride was checked.", "series": "XPS shifts: added H atoms in amorphous In–Zn oxide (In:Zn = 1:2)", "cell": {"name": "cell 3, site 97", "atoms_with_no_defect": "In24 Zn48 O84", "side_Å": 12.44, "film's_density_g/cm³": 6.17}, "charge": "−1", "hydrogen_is": "H on metal", "atoms_within_4_Å_of_the_defect_or_described_below,_by_their_numbers_in_this_cell,_xyz_in_Å": "H 156: 0.00 0.00 0.00; Zn 59: 1.08 0.89 0.88; Zn 31: 0.42 -1.65 -0.63; O 128: -0.82 -2.10 0.87; O 97: 1.44 1.90 -1.16; O 129: 1.19 -0.72 -2.29; O 89: -2.52 1.29 0.53; In 0: -2.62 -0.80 0.97; O 109: 1.25 -0.04 2.73; Zn 51: 0.06 -1.53 2.60; O 140: 3.05 0.45 0.82; Zn 37: -2.00 2.08 -1.37; Zn 28: 0.65 1.14 -2.91; O 116: 0.40 2.51 1.96; O 90: 2.14 -2.69 -0.35; O 133: -0.76 -2.79 -1.95; Zn 55: 3.39 -1.25 -0.10; O 154: -1.91 -1.04 2.93; In 9: -1.71 2.84 1.85; O 147: -1.35 3.60 -0.31; O 119: -0.69 2.67 -2.78; In 12: 3.46 1.59 -0.99; O 113: -3.60 -1.50 -0.78", "about_this_form": ["This form came from a search for H on metal, which usually isn't the lowest at this charge: in r²SCAN a hydroxyl beside a metal–metal bond is often lower."], "atoms": [{"line": "O 1s of atom 97", "is": "the most changed O within 4 Å", "neighbours_(and_how_many_O_each_metal_has)": "In at 2.05 Å (5 O), Zn at 2.07 Å (5 O), In at 2.07 Å (6 O), Zn at 2.31 Å (4 O)", "from_the_defect_Å": 2.65, "in_the_perfect_film": "Zn at 2.02 Å (4 O), In at 2.09 Å (5 O), In at 2.13 Å (6 O), Zn at 2.22 Å (5 O)", "moved_from_there_Å": 0.26, "initial-state_shift_in_r²SCAN_eV": -0.09, "of_which_the_change_from_the_perfect_film_eV": -0.54, "shift_with_the_hole_eV": {"r²SCAN": -0.13, "LAK": -0.14, "HSE06": -0.12}}, {"line": "Zn 2p of atom 59", "is": "the nearest metal to an H on metal", "neighbours": "O at 2.02, 2.06, 2.08 and 2.31 Å; H at 1.65 Å; nearest metal Zn at 3.02 Å", "from_the_defect_Å": 1.65, "in_the_perfect_film": "O at 1.98, 1.99, 2.00 and 2.02 Å; nearest metal In at 2.98 Å", "moved_from_there_Å": 0.36, "initial-state_shift_in_r²SCAN_eV": 0.17, "of_which_the_change_from_the_perfect_film_eV": -0.24, "shift_with_the_hole_eV": {"r²SCAN": -0.03, "LAK": -0.07, "HSE06": -0.03}}], "other_atoms_within_4_Å": {"columns": "the atom (and its neighbours), its distance from the defect in Å, its initial-state shift in r²SCAN, and the change in that from the perfect film, in eV", "rows": ["Zn 31 (4 O and 1 H, was 4 O) 1.81 0.16 -0.21", "O 128 (In2Zn2) 2.42 0.20 -0.42", "O 129 (In2Zn2) 2.68 -0.15 -0.30", "O 89 (In2Zn2) 2.88 0.51 -0.04", "In 0 (5 O) 2.91 0.10 0.00", "O 109 (In2Zn2) 3.00 -0.49 -0.26", "Zn 51 (4 O) 3.02 0.20 -0.01", "O 140 (In2Zn2) 3.19 -0.13 -0.10", "Zn 37 (4 O) 3.20 0.40 -0.03", "Zn 28 (5 O) 3.20 -0.09 -0.26", "O 116 (In2Zn2) 3.21 0.20 0.00", "O 90 (Zn4) 3.45 0.25 -0.12", "O 133 (In2Zn2) 3.49 0.08 -0.15", "Zn 55 (4 O) 3.61 -0.11 -0.03", "O 154 (In2Zn2) 3.65 0.04 -0.09", "In 9 (5 O, was 6 O) 3.80 0.17 0.02", "O 147 (In2Zn2) 3.85 -0.13 0.04", "O 119 (In2Zn2) 3.92 -0.17 -0.14", "In 12 (5 O) 3.93 0.01 -0.23", "O 113 (InZn3) 3.98 0.05 -0.04"]}, "initial-state_shifts_in_r²SCAN_of_the_cell's_84_O": {"mean_change_from_the_perfect_film_of_the_13_within_4_Å_eV": -0.17, "greatest_eV": {"here": 0.61, "at_the_same_sites_in_the_perfect_film": 0.63}, "number_over_+0.8_eV": {"here": 0, "at_the_same_sites_in_the_perfect_film": 0}}, "rough_addition_to_the_shifts_beside_the_defect_if_it_were_alone,_with_no_background_or_free_carriers,_as_a_point_charge_in_the_film's_calculated_static_permittivity_eV": -0.19, "mean_seconds_for_one_hole_on_16_vCPUs,_with_the_last_two_starting_from_r²SCAN's_orbitals": {"the start in PBEsol": 140, "r²SCAN": 339, "LAK": 398, "HSE06": 1892}, "run_times": ["r²SCAN ground state, with core levels and field gradients, in VASP, 2 runs (156 to 157 atoms): 585 to 632 s each on 16 vCPUs (AMD EPYC, Intel Xeon).", "single points with a core hole in r²SCAN, then LAK, then HSE06, in VASP, 2 runs (157 atoms): 1,995 to 3,543 s each on 16 vCPUs (AMD EPYC).", "LAK ground state, with core levels and field gradients, in VASP (157 atoms): 376 s on 16 vCPUs (AMD EPYC).", "HSE06 ground state, with core levels and field gradients, in VASP (157 atoms): 1,806 s on 16 vCPUs (AMD EPYC)."]}